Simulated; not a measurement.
{"material": "amorphous Al₇₁Ti₂₉ oxide", "nominal_atomic_percent": {"Al": 26.84, "O": 62.19, "Ti": 10.96}, "how_its_cells_were_made": "The learned potential PET-MAD-S 1.6 cooled 6 melts of about 100 atoms (starting temperature 3000 to 3600 K) at 65 to 79 K/ps, with its pressure corrected to DFT's, to 45% of their starting temperature, and then to 300 K in a few ps. VASP, in r²SCAN+rVV10 without spin, then relaxed each glass's atoms and volume at 0 K. Springs kept the hot anions from pairing. So fast a quench leaves more disorder than a real glass has, and the composition may really crystallise or unmix.", "cell": "Number 5 of 6. One cell's values scatter about the glass's.", "atoms_in_the_cell": {"Al": 26, "O": 61, "Ti": 11}, "structure": {"method": "A learned potential's quench, last relaxed in r²SCAN+rVV10 by our DFT code.", "cubic_cell_side_angstrom": 10.318, "positions_angstrom": {"Al": [[1.17, 1.71, 9.43], [9.01, 3.03, 6.8], [1.55, 3.47, 6.96], [2.37, 9.6, 5.95], [3.54, 3.79, 9.05], [8.38, 1.14, 9.93], [2.32, 6.65, 0.33], [5.62, 2.78, 3.6], [6.78, 3.97, 8.93], [6.63, 5.6, 4.28], [10.08, 7.54, 10.22], [9.51, 5.52, 7.25], [6.84, 1.12, 7.76], [1.8, 5.83, 8.01], [5.4, 9.73, 3.64], [1.32, 1.86, 4.89], [0.02, 4.31, 4.33], [5.12, 1.75, 0.71], [4.49, 1.24, 5.52], [0.56, 9.63, 3.51], [1.49, 6.86, 5.02], [5.05, 7.32, 1.88], [7.95, 8.3, 4.78], [4.67, 4.32, 6.53], [8.43, 9.44, 2.16], [10.27, 1.99, 2.05]], "O": [[8.73, 7.87, 1.18], [2.29, 2.63, 8.39], [2.05, 4.5, 2.22], [0.08, 9.18, 9.74], [1.81, 9.51, 2.24], [0.24, 0.45, 4.88], [6.25, 7.57, 0.59], [3.58, 6.45, 1.56], [5.41, 6.19, 3.16], [9.57, 3.31, 3.09], [9.5, 8.46, 3.49], [1.59, 8.59, 4.73], [7.11, 9.25, 3.44], [9.29, 4.43, 5.73], [0.52, 4.54, 7.98], [6.3, 2.36, 1.89], [8.08, 1.57, 6.61], [1.52, 1.9, 3.12], [1.06, 9.83, 7.24], [5.13, 3.77, 8.17], [4.14, 3.55, 3.02], [7.58, 10.14, 8.68], [7.62, 10.22, 0.77], [9.75, 0.31, 2.38], [4.27, 9.57, 5.07], [0.27, 2.19, 6.57], [5.34, 0.6, 7.0], [1.49, 3.63, 5.1], [2.72, 1.08, 5.68], [8.0, 6.65, 4.11], [6.54, 5.86, 8.86], [6.94, 3.96, 3.7], [0.37, 5.99, 3.9], [4.87, 2.98, 5.45], [3.8, 1.14, 1.81], [3.98, 3.03, 0.25], [2.25, 0.31, 9.81], [6.91, 2.15, 9.22], [5.13, 0.17, 10.14], [3.27, 8.69, 7.25], [1.24, 7.13, 9.11], [9.01, 6.38, 9.43], [8.77, 9.29, 6.01], [8.81, 2.33, 0.93], [3.0, 8.33, 10.28], [1.15, 2.4, 0.73], [5.9, 5.49, 5.98], [0.86, 6.51, 6.6], [8.23, 4.13, 7.92], [2.81, 5.35, 9.49], [5.51, 1.1, 4.06], [4.61, 8.97, 2.28], [7.01, 4.37, 0.36], [8.37, 6.82, 6.92], [3.0, 4.69, 7.07], [5.85, 8.28, 8.28], [6.32, 8.11, 5.79], [3.01, 6.1, 4.59], [8.48, 5.43, 1.82], [9.83, 1.36, 8.91], [0.71, 6.81, 1.27]], "Ti": [[9.56, 6.73, 2.6], [9.74, 0.27, 6.63], [5.01, 9.04, 6.8], [3.48, 5.31, 3.07], [2.66, 2.81, 1.87], [7.83, 3.55, 1.91], [7.59, 6.2, 0.2], [6.69, 6.77, 7.26], [3.11, 9.81, 1.16], [1.67, 9.08, 8.94], [6.41, 9.29, 9.91]]}}, "density": {"method": "The volume that VASP's r²SCAN+rVV10 gave after the learned potential's quench.", "known_error": "It was 4% from the measured density (root mean square) in 45 oxide glasses and dense films.", "g_per_cm3": 3.33}, "thermal_conductivity": {"method": "Calculated by the harmonic theory of Allen and Feldman, in r²SCAN+rVV10 without spin, by our plane-wave PAW DFT code. That relaxed the cell's atoms again at its volume, to 0.003 eV/Å, and found its force constants by perturbation theory, at 500 eV and Γ. They were interpolated to 4×4×4 wavevectors, with the long-ranged forces of the Born charges. A mode's diffusivity sums its couplings to the others by the heat flux, and we gave that sum's delta function a Gaussian's standard deviation of 1.5 meV, which is four spacings of the lower half of the modes. The modes have Bose–Einstein statistics, and the structure is frozen at every temperature. Anharmonicity, the long free paths of sound waves, any electrons' heat and a film's interfaces are left out.", "known_error": "It usually reads low, and it failed its check on films. For about 55 bulk oxide glasses at room temperature, it gave a median 0.8 of the measured value, and 0.65 to 1.1 for eight in ten. About a quarter of those were measured as diffusivities, which we multiplied by our own heat capacities. For 19 oxide and nitride films the median was 0.8 too, but that range was 0.5 to 1.6, and it predicted the changes between one laboratory's films no better than assuming none. In–Zn and In–Ga–Zn oxides read 0.45 to 0.75, and no oxide of Hf or Zr could be checked. Other temperatures are nearly unchecked, and the cold values can be much lower still, as Si₃N₄'s was at 100 K.", "cautions": ["Some of these results are doubtful; see the notes after them."], "at_300_k_w_per_m_k": 1.3, "along_x_y_and_z_at_300_k_w_per_m_k": [1.24, 1.38, 1.28], "by_temperature_w_per_m_k": {"100 K": 0.513, "150 K": 0.798, "200 K": 1.02, "250 K": 1.18, "300 K": 1.3, "400 K": 1.46, "500 K": 1.54, "600 K": 1.6}, "notes_on_the_results": {"cautions": ["In this cell, halving or doubling the Gaussian changes the value at 100 K by 10%."]}}, "dielectric_response": {"method": "Perturbation theory in r²SCAN+rVV10 by our DFT code, on a shifted 2×2×2 mesh, with the ions' part from the harmonic modes at Γ. One soft mode can dominate that part in a cell.", "known_error": "These weren't themselves checked against measurements. In 356 oxide cells both constants were a median 2% above those of a method in VASP, whose static constant erred by about 25% against measured oxides. That one was 1.6 to 1.8 times too high for five of nine films with much La or Zr, and only 0.4 to 0.6 of the four highest measured constants, those of Nb₂O₅, SrTa₂O₆, LaLuO₃ and a bismuth borate.", "electronic_dielectric_constant": 3.48, "static_dielectric_constant": 11.3, "mean_born_charges_e": {"Al": 2.93, "O": -2.03, "Ti": 4.32}}, "run_times": ["r²SCAN+rVV10 relaxation, perturbation theory with a field and Allen–Feldman sums in our DFT code (98 atoms): 440 s on 16 vCPUs (AMD EPYC)."]}